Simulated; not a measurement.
{"compound": "C9H27ClGe4", "formula": "C9H27ClGe4", "g_per_mol": 461.3, "smiles": "[CH3][Ge]([CH3])([CH3])[Ge]([Cl])([Ge]([CH3])([CH3])[CH3])[Ge]([CH3])([CH3])[CH3]", "crystal": "This packing is hypothetical. The start is the measured structure of C9H27ClSi4 (at 173 K, Kuzora et al., 2009, doi:10.1039/b911326f; COD 7002656), with its Si replaced by Ge. A real crystal of the compound, if there is one, may pack or join in another way, which would probably make it less volatile. As it's used here, it's in Pa-3 and is made of molecules, with 8 C9H27ClGe4 in a primitive cell.", "method": "Plane-wave PAW DFT in VASP 6.6.1, at 520 eV, without spin–orbit coupling. rev-vdW-DF2 relaxed the crystal, with its cell and in its starting symmetry unless a mode at Γ proved clearly unstable, and the free molecule. r²SCAN-D4, r²SCAN+rVV10 and, in all but the dearest crystals, PBE0-D4 are single points on those structures. The compound is taken to stay this crystal and to evaporate whole: melting, other crystal forms, the loss of a ligand and decomposition weren't calculated, so a value doesn't show that it can be sublimed. Each molecule is in a cube that keeps it over 9 Å from its images, with a dipole correction. The crystal's k-mesh is 1×1×1 for its energies, in a primitive cell of 15.4×15.4×15.4 Å, and repeats over at least 10.5 Å for its relaxation. PBE0's exact exchange is cut off at 7 Å in both phases. No larger or smaller molecule was tried in the vapour. Its vibrations weren't calculated, so it has no vapour pressure, and the crystal's stability is untested.", "known_errors": ["In a check against measurements, rev-vdW-DF2 met our marks for enthalpies and temperatures, but missed our mark for changes between like compounds. They're mostly halides, carbonyls, cyclopentadienyls and β-diketonates, with no amide or alkoxide. Some vibrations, single points and gases' shapes were redone after its first scores.", "On 69 measured crystals the enthalpy's mean error was 13% in rev-vdW-DF2, 13% in r²SCAN-D4, 19% in r²SCAN+rVV10 and 11% in PBE0-D4, with biases of +8%, +3%, +17% and +3%. Part of that is the measurements', as two of one compound differ by 13% on average, in the 39 that have several. In rev-vdW-DF2 the change between 92 like pairs was off by 14 kJ/mol (81% of its mean size), with the right sign in 40 of the 53 changes of 10 kJ/mol or more.", "On 29, the kelvins at which a measured pressure is reached were off by 8%, 12%, 8% and 12%, in that order of methods, and the pressures by a mean 1.0, 1.6, 1.0 and 1.7 powers of ten. For the 16 metal-organics, hypothetical packings included, log10 of the calculated pressure over the measured one averaged +1.2, +1.9, +0.1 and +2.4, and 9 M(acac)3's entropies of sublimation were 12 to 20% too high, which r²SCAN+rVV10's high enthalpies offset.", "Hypothetical packings were off by 24% in 25 enthalpies and 15% in 6 temperatures, in rev-vdW-DF2. The worst temperature, ZrBr4's, was off by -44%.", "A second DFT program, our DFT code, repeated 44 early crystals' static energies on the same structures. It differed by a mean 1.5% in r²SCAN+rVV10, but was always lower in rev-vdW-DF2: by 4 to 7% for compounds with carbon, and by up to 18% for halides.", "In small crystals, 680 eV (six tested) or finer grids (five) moved the static energies by 0.6% at most. Another 3 Å on the least vacuum and the mesh's least repeat (eleven) moved them by up to 0.3%, or 2% in SbI3. A larger cell for the vibrations moved six crystals' entropies by up to 1.6%, and their lowest optical modes by up to 7%, but in 39 whose first cell had forces of over 0.04 eV/Å it moved the entropy by up to 6%, and in 17 of those a low mode by 10 to 58%. ", "For a random 30 early molecules of over 35 atoms, a longer search of the gas's shapes, from another seed, gained at most 0.6 kJ/mol (0.3% of the static energy). "], "spin": {"net_unpaired_electrons": "0", "about": "No other spin of the crystal's own molecule was calculated."}, "sublimation": [{"change": "C9H27ClGe4, crystal → C9H27ClGe4, gas", "static_energy_kJ_per_mol": {"rev-vdW-DF2": 102.4, "r²SCAN-D4": 92.5, "r²SCAN+rVV10": 102.9, "PBE0-D4": 96.1, "range": "10.4 kJ/mol, 11% of their mean size"}, "enthalpy_at_298_K_kJ_per_mol_guessed_as_2RT_less": {"rev-vdW-DF2": 97.4, "r²SCAN-D4": 87.5, "r²SCAN+rVV10": 98.0, "PBE0-D4": 91.2, "range": "10.5 kJ/mol, 11% of their mean size"}}], "parts_of_the_first_static_energy_kJ_per_mol": {"parting_the_rigid_molecules_in_rev-vdW-DF2": 108.2, "their_relaxing_in_the_gas_in_rev-vdW-DF2": -5.8, "the_D4_term_of_r²SCAN-D4": 61.3, "the_D4_term_of_PBE0-D4": 104.2}, "in_rev-vdW-DF2": {"mean_bonds_Å": {"relaxed_crystal": {"Ge–Cl": 2.276, "Ge–C": 1.97, "Ge–Ge": 2.451}, "gas": {"Ge–Cl": 2.245, "Ge–C": 1.97, "Ge–Ge": 2.444}}, "crystal": {"density_g_per_cm3": 1.667, "short_contacts_between_molecules_Å": {"H···H": 2.33, "Cl···H": 2.98, "C···H": 2.94}, "space_group": "Pa-3", "hall_symbol": "-P 2ac 2ab 3", "cell_Å_and_degrees": [15.433, 15.433, 15.433, 90.0, 90.0, 90.0], "fractional_sites": "Ge 0.1950 0.2029 0.0108; Ge 0.1592 0.1592 0.1592; Cl 0.2444 0.2444 0.2444; C 0.1253 0.1294 0.9326; C 0.1688 0.3257 0.9891; C 0.3194 0.1869 0.9879; H 0.0557 0.1375 0.9458; H 0.1423 0.0606 0.9407; H 0.1387 0.1486 0.8651; H 0.1797 0.3382 0.9197; H 0.1014 0.3421 0.0054; H 0.2125 0.3668 0.0274; H 0.3328 0.2082 0.9212; H 0.3391 0.1187 0.9948; H 0.3577 0.2268 0.0328"}, "gas": {"C9H27ClGe4": {"search": "The learned potential OrbMol-v2 relaxed 24 shaken starts, with any groups turned, and no other isomer tried. DFT relaxed the shape that it has in the crystal's start, and the potential's lowest. They ended within 0.3 kJ/mol.", "dipole_D": 2.79, "structure_Å": "Ge 1.530 1.086 -1.479; Ge -0.780 1.183 1.924; Ge -1.279 -1.846 -0.816; Ge 0.217 -0.173 0.152; Cl 1.755 -1.403 1.231; C 0.300 1.910 -2.785; C 2.556 2.500 -0.571; C 2.768 -0.128 -2.407; C -1.862 2.612 1.098; C -1.937 0.064 3.059; C 0.643 1.978 3.024; C -2.915 -0.943 -1.452; C -0.398 -2.741 -2.333; C -1.746 -3.181 0.550; H -0.416 2.575 -2.282; H -0.260 1.136 -3.330; H 0.876 2.502 -3.512; H 3.203 3.014 -1.299; H 1.880 3.239 -0.118; H 3.186 2.065 0.217; H 3.418 0.451 -3.081; H 2.212 -0.869 -2.997; H 3.392 -0.657 -1.673; H -2.649 2.186 0.459; H -1.230 3.271 0.486; H -2.338 3.215 1.885; H -2.322 0.662 3.899; H -2.789 -0.322 2.482; H -1.367 -0.785 3.461; H 0.196 2.520 3.871; H 1.243 2.681 2.430; H 1.302 1.189 3.410; H -2.671 -0.175 -2.201; H -3.443 -0.464 -0.615; H -3.587 -1.681 -1.915; H -1.046 -3.544 -2.715; H -0.206 -2.027 -3.145; H 0.557 -3.179 -2.011; H -2.351 -3.980 0.095; H -2.323 -2.717 1.363; H -0.831 -3.619 0.973"}}}, "run_times": ["r²SCAN single point on a molecule, to choose its spin, in VASP (41 atoms): 35 s on 16 vCPUs (AMD EPYC).", "rev-vdW-DF2 relaxation of a crystal and its cell in VASP (328 atoms): 2,328 s on 32 vCPUs (AMD EPYC).", "single points on a crystal, up to r²SCAN+rVV10, in VASP (328 atoms): 1,293 s on 32 vCPUs (AMD EPYC).", "single points on a crystal, up to PBE0, in VASP (328 atoms): 2,784 s on 32 vCPUs (AMD EPYC).", "rev-vdW-DF2 single point on a molecule in its crystal's shape, in VASP (41 atoms): 118 s on 16 vCPUs (AMD EPYC).", "a search of a molecule's shapes, with the learned potential OrbMol-v2 (41 atoms): 44 s on 8 vCPUs (Intel Xeon).", "rev-vdW-DF2 relaxation of a molecule in VASP, 2 runs (41 atoms): 433 to 605 s each on 16 vCPUs (AMD EPYC, Intel Xeon).", "single points on a molecule, up to r²SCAN+rVV10, in VASP (41 atoms): 411 s on 16 vCPUs (AMD EPYC).", "single points on a molecule, up to PBE0, in VASP (41 atoms): 458 s on 16 vCPUs (AMD EPYC)."]}